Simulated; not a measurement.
{"formula": "NH4CsI2", "space_group": "I4_1/amd", "property": "orbital make-up of the electronic states", "method": {"name": "r²SCAN+rVV10, with Löwdin's projections of the states", "program": "our DFT code", "known_error": "In our tests on 61 crystals, our DFT code and VASP agreed within 0.05 eV on a centre and 1 point on a share nine times in ten, but another choice of orbitals often changes a share by 10 to 60% of itself, and typically moves a centre by 0.1 eV, or by 0.3 for an early metal's d and 0.7 for a metal's p."}, "notes": ["Our DFT code projects the states on free atoms' orbitals, made orthogonal by Löwdin's method, and our own script averages over energy, so counts and shares are approximate.", "A shell's centre is the mean energy of the middle 80% of its filled states, over all its element's atoms, and its marks are the means around their 10% and 90% points. Its count includes its share of the bonds, so a formally empty shell has one too.", "What a shell has below the lowest energy that is counted, as in the 2s bands of N, O and F, is left out, so its count can be short.", "Energies are from the valence-band top, and states are counted down to −12 eV, or −17 for Cs 5p. A shell may have gaps between its marks, so its centre is a mean and needn't be a level. Weight in a distant band can pull a mark far out, and the centre too.", "The shares of the highest filled and the lowest empty state are means over any states that are degenerate with them. Those within 0.3 eV can differ, since a flatter band nearby can outweigh that state.", "The empty d shell of Cs isn't projected on, so the other atoms' shares take in part of that weight.", "These states are calculated without spin–orbit coupling, which would split Cs 5p and I 5p.", "The remaining notes are on the crystal's structure and ground state.", "The gap in r²SCAN+rVV10 is typically 20 to 30% too narrow, by our tests.", "With spin–orbit coupling a gap in r²SCAN+rVV10 is usually too narrow, so it needn't be nearer the real one than the gap without."], "caution": "Some of these results are doubtful; see the notes after them.", "values": {"filled_shells": {"Cs 5p": {"electrons_per_atom": 6.0, "centre_eV": -6.74, "lower_mark_eV": -6.8, "upper_mark_eV": -6.7}, "N 2p": {"electrons_per_atom": 4.2, "centre_eV": -8.48, "lower_mark_eV": -8.6, "upper_mark_eV": -8.4}, "H 1s": {"electrons_per_atom": 0.5, "centre_eV": -8.48, "lower_mark_eV": -8.8, "upper_mark_eV": -6.7}, "I 5p": {"electrons_per_atom": 5.8, "centre_eV": -0.4, "lower_mark_eV": -0.8, "upper_mark_eV": -0.1}}, "shares_within_0.3_eV_of_the_valence_band_top_percent": {"I 5p": 97, "the rest": 2}, "shares_within_0.3_eV_of_the_conduction_band_bottom_percent": {"H 1s": 19, "I 5p": 2, "the rest": 79}, "shares_of_the_highest_filled_state_percent": {"I 5p": 98, "the rest": 2}, "shares_of_the_lowest_empty_state_percent": {"H 1s": 18, "the rest": 82}}, "structure": {"origin_choice": 2, "cell": {"a": 7.444, "c": 14.919}, "sites": [["Cs", "4a", 0, 0.75, 0.125], ["N", "4b", 0, 0.25, 0.375], ["H", "16h", 0, 0.1372, 0.4144], ["I", "8e", 0, 0.25, 0.1364]], "relaxed_in": "r²SCAN+rVV10", "starting_structure": "a calculated one from the Alexandria database"}, "ground_state": {"method": "r²SCAN+rVV10", "program": "our DFT code", "energy_above_hull_meV_per_atom": 36, "magnetic_order": "none"}, "notes_on_the_results": {"notes": ["The highest energy at which Cs 5p holds most of the states is −6.64 eV, and the next band begins 5.55 eV above that.", "The rest of the states lies in shells that aren't named, such as most elements' outer s, or in no orbital, as between the atoms. At the conduction-band bottom it is so large that the named shells are a poor description. Most metals' empty p shells aren't projected on, so their neighbours' counts and shares take in part of that weight."]}, "run_times": {"this_property": ["Our DFT code, r²SCAN+rVV10 single point with density of states (16 atoms, 4×4×4 k-mesh, 9×9×9 k-mesh for the density of states): 47 s on 16 vCPUs (Intel Xeon)."]}}